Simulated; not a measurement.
{"formula": "Cs3Pr2PmS6", "space_group": "C2/m", "property": "point defect", "of": {"defect": "Mg on Pm's site"}, "method": {"name": "HSE06 supercell at one k-point, with the atoms held where r²SCAN+rVV10 left them after a search in PBEsol, and corrected for its size", "program": "VASP 6.6.1, with our DFT code for the band gap and the permittivities, and pydefect 0.10.1 for the correction"}, "notes": ["Charges from +3 to −1 were calculated, in a supercell of 48 atoms whose images lie 11.9 Å apart. There, at one mean-value k-point, away from Γ, VASP relaxed 19 defect structures with PBEsol, and then, with r²SCAN+rVV10, the best at each charge that the defect held. A relaxation stops, often at its first step in the second functional, once it is predicted to gain under 4 meV more in the first or 8 meV in the second, and that gain is counted. One that runs out of steps may have up to 50 meV left. The size correction (after Kumagai and Oba) uses a static permittivity of 8.7 to 14.4 by axis.", "This Mg has no valence electron left to give once the defect's charge is −1, so at +1 and +3 the further holes are on the host's atoms. Only the nearest neighbours are listed, so longer bonds may be left out.", "The remaining notes are on the crystal's structure and ground state.", "Pr and Pm are calculated as trivalent, with their 4f electrons held in the core, so those moments and levels are left out. Their PAW files are pslibrary's, regenerated with an added f projector that was set by agreement with VASP.", "The gap in r²SCAN+rVV10 is usually too narrow, but the 4f levels that are left out, above all Pr's and Tb's, can really lie inside a wide gap, and make the real one narrower still."], "caution": "Some of these results are doubtful; see the notes after them.", "structure": {"cell": {"a": 7.309, "b": 12.66, "c": 8.42, "beta": 106.81}, "sites": [["Cs", "2a", 0, 0, 0], ["Cs", "4g", 0, 0.3327, 0], ["Pr", "4h", 0, 0.1667, 0.5], ["Pm", "2d", 0, 0.5, 0.5], ["S", "4i", 0.2336, 0, 0.6893], ["S", "8j", 0.2278, 0.3352, 0.6891]], "relaxed_in": "r²SCAN+rVV10", "starting_structure": "a calculated one from the Alexandria database"}, "values": {"host_band_gap_eV": 3.0, "stable_charges": [3, 1, -1], "transition_levels": [{"charges": "+3/+1", "above_valence_band_eV": 0.68, "below_conduction_band_eV": 2.32}, {"charges": "+1/-1", "above_valence_band_eV": 0.96, "below_conduction_band_eV": 2.05}]}, "ground_state": {"method": "r²SCAN+rVV10", "program": "our DFT code", "energy_above_hull_meV_per_atom": 3, "magnetic_order_without_4f_moments": "none"}, "notes_on_the_results": {"notes": ["VASP then ran HSE06 on six of the defect's structures and on the perfect cell, with the atoms held. Those are the states that were stable in r²SCAN or might become so, and the hybrid hasn't tested any other charge. The valence-band top is the perfect cell's highest level, moved by r²SCAN's step from its k-point to the true top, and the gap of 3.0 eV is HSE06's by our DFT code. The 4f electrons of Pr and Pm are held in the core, so any band edge, level or trapping that they would bring is left out.", "As the Fermi level rises through the gap, the defect's charge goes from +3 to +1, then −1. (+3/+1) lies 0.68 eV above the valence-band top and 2.32 eV below the conduction-band bottom. It takes more than one electron at once (negative U), and there the charge +2 lies 0.28 eV higher. (+1/−1) lies 0.96 eV above the valence-band top and 2.05 eV below the conduction-band bottom. It takes more than one electron at once (negative U), and there the charge 0 lies 0.46 eV higher.", "Counting from the valence-band top, the study from r²SCAN+rVV10's energies, in the same gap, has (+3/+1) at 0.55 eV; (+1/−1) at 0.80 eV.", "At a charge of −1, it has 6 S at 2.77 to 2.83 Å, where Pm had 6 S at 2.85 Å. At a charge of +1, it has 6 S at 2.50 to 2.90 Å, where Pm had 6 S at 2.85 Å, and lies 0.6 Å off the site, and 2 S atoms have moved 0.9 Å towards the defect's site, and two S have formed a bond of 2.14 Å. At a charge of +3, it has 4 S at 2.40 to 2.49 Å, where Pm had 6 S at 2.85 Å (of which 2 S are now 3.43 to 3.48 Å away), and lies 1.1 Å off the site, and one S atom has moved 2.1 Å towards the defect's site, and two S have formed a bond of 2.09 Å.", "HSE06 often makes so wide a gap too narrow, by a few tenths of an eV or, in the widest, by over 2 eV, so levels may lie further from one edge or both than is given, and one just inside the true gap may be missed."], "on_the_method": {"known_error": "Only two deep acceptors' levels were checked, which were 0.06 and 0.13 eV deeper than measured."}}, "run_times": {"this_property": ["Our DFT code, r²SCAN single point, 2 runs (12 atoms): 15 s (30 k-points) and 28 s (100 k-points) on 4 vCPUs (Intel Xeon).", "Our DFT code, r²SCAN single point with band energies, 2 runs (12 atoms, 30 k-points): 12 s (bands at 77 k-points) and 14 s (bands at 51 k-points) on 16 vCPUs (Intel Xeon).", "Our DFT code, r²SCAN single point with band energies, 2 runs (12 atoms): 18 s (48 k-points, bands at 4 k-points) and 29 s (30 k-points, bands at 36 k-points) on 4 vCPUs (Intel Xeon).", "Our DFT code, HSE06 single point with band energies (12 atoms, 30 k-points, bands at 5 k-points): 2.4 min on 16 vCPUs (AMD EPYC).", "Our DFT code, r²SCAN DFPT Γ-point phonons, permittivity and Born charges with their ground state (12 atoms, 45 k-points, 288-point k-mesh for the field's response in a reduced basis, 336-point k-mesh for the sum of the electric susceptibility): 4.1 min on 16 vCPUs (AMD EPYC).", "pydefect, finite-size charge corrections, 31 runs: 1 to 2 s each on 4 vCPUs (AMD EPYC), summing to 51 s.", "Its runs, timed or not, include those on the perfect crystal, and the semilocal search for the defect's structures."]}}